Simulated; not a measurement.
{"formula": "Na3USn2Se6", "space_group": "C2/m", "property": "band gap", "method": {"name": "HSE06, without phonons or spin–orbit coupling", "program": "dft", "known_error": "We have no test on such magnets, and in our tests on four magnetic dioxides of actinides HSE06 missed the measured gap by 0.3 eV on average."}, "notes": ["Whether the gap is direct is judged in the zone of the magnetic cell, which is twice as large as the crystal's primitive cell and folds its bands.", "Spin–orbit coupling, which is left out, splits a partly filled f shell, and may change this gap markedly.", "The remaining notes are on the crystal's structure and ground state.", "A partly filled 5f shell has several states in r²SCAN, and a calculation can end in one that is up to 0.1 eV per atom above the lowest, with another gap and another ranking of the magnetic orders.", "The ground state's moments on uranium are the spins alone, without the orbital moments that spin–orbit coupling brings. The real moments on uranium, and their order, may be quite different, or they may vanish.", "r²SCAN puts the filled 5f levels of uranium too high and the empty ones too low, so the real gap may be much wider than r²SCAN's.", "r²SCAN+rVV10 can choose the wrong magnetic order, or give one to a crystal that really has none."], "caution": "The crystal's structure or ground state is in some doubt; see the notes after the results.", "structure": {"cell": {"a": 7.346, "b": 12.732, "c": 7.123, "beta": 110.23}, "sites": [["Na", "2a", 0, 0, 0], ["Na", "4g", 0, 0.3261, 0], ["U", "2d", 0, 0.5, 0.5], ["Sn", "4h", 0, 0.1652, 0.5], ["Se", "4i", 0.2655, 0, 0.7317], ["Se", "8j", 0.2343, 0.3436, 0.7337]], "relaxed_in": "r²SCAN+rVV10", "starting_structure": "a calculated one from the Alexandria database"}, "values": {"band_gap_eV": 1.18, "gap_type": "indirect", "least_direct_gap_eV": 1.22, "band_gap_with_spin_orbit_eV": null}, "ground_state": {"method": "r²SCAN+rVV10", "program": "dft", "energy_above_hull_meV_per_atom": 10, "band_gap_eV": 0.69, "band_gap_with_spin_orbit_eV": 0.62, "magnetic_order": "antiferromagnetic"}, "notes_on_the_results": {"notes": ["HSE06 with spin–orbit coupling isn't set up here for magnets. The change that the coupling makes in r²SCAN+rVV10 would leave a gap of 1.11 eV, but what it does to this partly filled shell there needn't hold in HSE06.", "The remaining notes are on the crystal's structure and ground state.", "The ground state's band edges weren't searched for again with spin–orbit coupling, so its gap with that may be too wide."]}, "run_times": {"this_property": ["HSE06 single point with band energies, 2 runs (24 atoms, 18 k-points, bands at 10 k-points, spin-polarised): 16 to 61 min each on 32 vCPUs (Intel Xeon).", "PBEsol+U single point, 2 runs (24 atoms, 4 k-points, spin-polarised): 22 s to 6.2 min each on 4 vCPUs (Intel Xeon).", "PBEsol+U search for the lowest filling of the orbitals (24 atoms, 4 k-points, spin-polarised, light settings): 6.5 min on 4 vCPUs (Intel Xeon).", "Together these used 42 vCPU-hours."]}}